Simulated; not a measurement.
{"formula": "Sr2YF8", "space_group": "P-1", "property": "orbital make-up of the electronic states", "method": {"name": "r²SCAN, with Löwdin's projections of the states", "program": "our DFT code", "known_error": "In our tests on 61 crystals, our DFT code and VASP agreed within 0.05 eV on a centre and 1 point on a share nine times in ten, but another choice of orbitals often changes a share by 10 to 60% of itself, and typically moves a centre by 0.1 eV, or by 0.3 for an early metal's d and 0.7 for a metal's p."}, "notes": ["Our DFT code projects the states on free atoms' orbitals, made orthogonal by Löwdin's method, and our own script averages over energy, so counts and shares are approximate.", "A shell's centre is the mean energy of the middle 80% of its filled states, over all its element's atoms, and its marks are the means around their 10% and 90% points. Its count includes its share of the bonds, so a formally empty shell has one too.", "What a shell has below the lowest energy that is counted, as in the 2s bands of N, O and F, is left out, so its count can be short.", "Energies are from the valence-band top, and states are counted down to −12 eV. A shell may have gaps between its marks, so its centre is a mean and needn't be a level. Weight in a distant band can pull a mark far out, and the centre too.", "The shares of the highest filled and the lowest empty state are means over any states that are degenerate with them. Those within 0.3 eV can differ, since a flatter band nearby can outweigh that state.", "The rest of the states lies in shells that aren't named, such as most elements' outer s, or in no orbital, as between the atoms. Most metals' empty p shells aren't projected on, so their neighbours' counts and shares take in part of that weight.", "The empty d shell of Sr is projected on for the shares, and not for the counts.", "The d shells of Sr and Y are wide enough to take in part of the neighbours' states, so their weight in the filled states can be too high.", "The remaining notes are on the crystal's structure and ground state.", "Where the moments lie on non-metals, the gap in r²SCAN can be far narrower than a hybrid functional's.", "r²SCAN can choose the wrong magnetic order, or give one to a crystal that really has none."], "caution": "The crystal's structure or ground state is in some doubt; see the notes after the results.", "structure": {"cell": {"a": 6.807, "b": 6.942, "c": 7.457, "alpha": 64.7, "beta": 82.29, "gamma": 71.5}, "sites": [["Sr", "2i", 0.0058, 0.6349, 0.6804], ["Sr", "2i", 0.4777, 0.7851, 0.3529], ["Y", "1a", 0, 0, 0], ["Y", "1e", 0.5, 0.5, 0], ["F", "2i", 0.0724, 0.9862, 0.2873], ["F", "2i", 0.1445, 0.6145, 0.0004], ["F", "2i", 0.1812, 0.2294, 0.814], ["F", "2i", 0.2234, 0.5234, 0.4263], ["F", "2i", 0.2986, 0.0649, 0.5147], ["F", "2i", 0.3633, 0.8211, 0.0409], ["F", "2i", 0.3734, 0.2035, 0.2293], ["F", "2i", 0.3848, 0.5773, 0.7049]], "relaxed_in": "r²SCAN", "starting_structure": "a calculated one from the Alexandria database"}, "values": {"filled_shells": {"Y 4d": {"electrons_per_atom": 0.9, "centre_eV": -2.44, "lower_mark_eV": -3.2, "upper_mark_eV": -1.4}, "F 2p": {"electrons_per_atom": 5.6, "centre_eV": -1.66, "lower_mark_eV": -3.1, "upper_mark_eV": -0.4}}, "shares_within_0.3_eV_of_the_valence_band_top_percent": {"F 2p": 97, "Sr 4d": 1, "the rest": 1}, "shares_within_0.3_eV_of_the_conduction_band_bottom_percent": {"F 2p": 97, "Y 4d": 1, "the rest": 2}, "shares_of_the_highest_filled_state_percent": {"F 2p": 98, "Sr 4d": 1, "the rest": 1}, "shares_of_the_lowest_empty_state_percent": {"F 2p": 97, "Y 4d": 1, "the rest": 1}}, "ground_state": {"method": "r²SCAN", "program": "our DFT code", "energy_above_hull_meV_per_atom": 79, "magnetic_order": "antiferromagnetic", "kind_of_order_is_decided_in_this_method": false}, "notes_on_the_results": {"notes": ["The remaining notes are on the crystal's structure and ground state.", "The crystal's relaxation began in space group C2/m with 11 atoms in the primitive cell, and didn't keep that symmetry.", "Against the structure on which the magnetic orders were first compared, the lowest one's relaxation strains the crystal by up to 4.1% and shifts atoms by up to 0.37 Å."]}, "run_times": {"this_property": ["Our DFT code, r²SCAN single point with density of states, 2 runs (44 atoms, 60 k-points, 288-point k-mesh for the density of states, spin-polarised): 6.5 to 6.8 min each on 16 vCPUs (AMD EPYC).", "Of these, the runs added for the analysis of the shells (methods run: r²SCAN) used 1.8 vCPU-hours.", "Of these, the runs added for the analysis of the band edges (methods run: r²SCAN) used 1.7 vCPU-hours.", "A calculation may also rest on runs that weren't added for it."]}}